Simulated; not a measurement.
{"formula": "LaScTeO6", "space_group": "P-31c", "property": "surface energy and band edges", "of": {"face": "(1 0 -1 0)", "termination": "Sc (out of ScTe), with 2 O at 0.22 Å, 2 O at 1.44 Å, Te (out of ScTe) at 1.54 Å and 2 O at 2.97 Å beneath it as cut"}, "method": {"name": "r²SCAN on a slab, with HSE06 for the band edges that are marked so", "program": "dft", "known_error": "In our tests on ten faces, ionisation energies were on average 0.4 eV off in HSE06 and 0.8 in r²SCAN, and up to 1.1 and 1.7 too low (MgO), and seven faces' affinities 0.3 and 0.4 eV off on average, and up to 0.9 and 1.2; the surface energy is untested."}, "notes": ["The band edges are the crystal's own, and leave out the face's states in the gap.", "The cut isn't flat, but goes round some atoms.", "The cut breaks 7.3 La–O (2.46 Å) and 7.3 Sc–O (2.11 Å) bonds per nm², for the two new faces together.", "The slab is bare and stoichiometric. A learned potential (PET-OMat) chose its cut and starting positions, from which r²SCAN relaxed it, with its middle held. A reconstruction may have been missed.", "The values leave out spin–orbit coupling.", "The remaining notes are on the crystal's structure and ground state.", "The gap in r²SCAN is typically 20 to 30% too narrow, by our tests."], "structure": {"cell": {"a": 5.348, "c": 10.247}, "sites": [["La", "2b", 0, 0, 0], ["Sc", "2c", "1/3", "2/3", 0.25], ["Te", "2d", "2/3", "1/3", 0.25], ["O", "12i", 0.0249, 0.3809, 0.6437]], "relaxed_in": "r²SCAN", "starting_structure": "a calculated one from the Alexandria database", "slab": {"atoms": 90, "thickness_A": 23.2, "surface_cell": {"a": 5.35, "b": 10.25, "gamma": 90.0}}}, "values": {"surface_energy_J_per_m2": 1.27, "ionisation_energy_eV": 6.14, "electron_affinity_eV": 1.98, "ionisation_energy_hse06_eV": 6.89, "electron_affinity_hse06_eV": 1.58, "gap_at_face_eV": 3.49, "filled_surface_states_above_valence_top_eV": 0.37, "empty_surface_states_below_conduction_bottom_eV": 0.29, "tensile_surface_stress_averaged_over_directions_N_per_m": 0.4, "outer_atoms_move_out_from_slab_middle_A": {"Sc": -0.25}}, "ground_state": {"method": "r²SCAN", "program": "dft", "energy_above_hull_meV_per_atom": 7, "magnetic_order": "none"}, "run_times": {"this_property": ["The learned potential PET-OMat, first guess at the structure, which DFT may not use (18 atoms): 6 s on 4 vCPUs (AMD EPYC).", "The learned potential PET-OMat, screening and relaxations of candidate slabs, 3 runs (at most 128 atoms): from 2.9 min (1 face) to 10 min (13 faces) on 16 vCPUs (AMD EPYC), summing to 18 min.", "r²SCAN relaxation in a fixed cell, 5 runs (6 k-points, cell with vacuum): from 19 s (54 atoms, 6 steps) to 57 s (90 atoms, 7 steps) on 16 vCPUs (AMD EPYC), summing to 3.2 min.", "r²SCAN single point, 8 runs: from 10 s (54 atoms, 3 k-points, cell with vacuum) to 45 s (90 atoms, 8 k-points, cell with vacuum) on 16 vCPUs (AMD EPYC), summing to 3.0 min.", "r²SCAN single point, 2 runs (18 atoms): 16 s (56 k-points) and 16 s (48 k-points) on 4 vCPUs (AMD EPYC).", "r²SCAN single point with band energies, 2 runs (90 atoms, 8 k-points, bands at 22 k-points, cell with vacuum): 78 to 97 s each on 16 vCPUs (AMD EPYC).", "r²SCAN single point with band energies (18 atoms, 32 k-points, bands at 1 k-point): 9 s on 4 vCPUs (AMD EPYC).", "HSE06 single point (18 atoms, 32 k-points): 12 s on 16 vCPUs (AMD EPYC).", "HSE06 single point, 2 runs (54 atoms, cell with vacuum): 75 s (3 k-points) and 84 s (6 k-points) on 16 vCPUs (AMD EPYC).", "Together these used 8.1 vCPU-hours.", "These runs were for 3 cuts of its faces together."]}}